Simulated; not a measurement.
{"reaction": "[Cd(C₂H₃O₂)(H₂O)₅]⁺ + C₂H₃O₂⁻ ⇌ [Cd(C₂H₃O₂)₂(H₂O)₃] + 2 H₂O", "what": "Binding of C₂H₃O₂⁻, to give Cd(II) with 2 × acetate, at a net charge of 0", "ligand": {"name": "acetate", "as_a_neutral_molecule": "C₂H₄O₂", "SMILES_without_its_movable_protons,_and_with_its_donors_numbered": "[O-:1]C(C)=[O:2]"}, "about": "An equilibrium in water at 25 °C and infinite dilution, of the sort that decides what wet etches, cleans and polishes dissolve and keep in solution. A complex here has one central atom, and is given in its lowest form found, with whatever number of bound waters that has. Ions and ligands are crossed to fill series, so many of these species would really precipitate, polymerise or react further, or form too slowly to be seen, and none of that is considered.", "series": ["Binding of C₂H₃O₂⁻, to give M(II) with 2 × acetate, at a net charge of 0", "Binding of L, with a charge of −1, to give Cd(II) with 2 × L, at a net charge of 0", "Binding of C₂H₃O₂⁻, to give Cd(II) with n × acetate, at a net charge of +2 − n"], "method": {"solvent": "There are two models of the water, both inside a continuum. The fuller one gives each solute 12 explicit outer waters, beyond any that are bound to its centre. The other has no outer waters. The continuum has no hydrogen bonds, and hydrates small or highly charged ions too weakly, so without outer waters a reaction that neutralises charge is often too favourable by many powers of ten.", "structures": "The learned potential OrbMol-v2, with a cheap continuum and corrections from DFT, searched the number of bound waters, the donors, the protons' places, the shape and the conformation. The lowest forms were then relaxed in B3LYP-D4 by PySCF, in C-PCM water with SMD's radii, with def2-SVP on H to F, def2-TZVP on heavier atoms (less the main groups' f functions), and diffuse functions on N, chalcogens and halogens. They were ranked by their free energy in ωB97M-V, the main method, less 8 kJ/mol for each bound water, which is our estimate of its gain from outer waters. The lowest was given outer waters, as were any close second and any likely form with one or two more bound waters, which may last only among outer ones. The lowest of those was then taken, by that method and the potential's vibrations, or by DFT's own where those were in doubt. It's used in every method. The model with no outer waters uses the form from which that cluster was begun, which needn't be its own lowest. Except under its clusters, a species is described below as it is with no outer waters.", "outer_waters": "The learned potential searched about 250 arrangements of the outer waters on that form, and B3LYP-D4 relaxed the whole of the likeliest cluster in which the solute keeps its protons and ligands. Its vibrations are from one-sided differences of DFT's forces, less the potential's estimate of their anharmonic error. A solute X has the chemical potential of X(H₂O)₁₂, less that of (H₂O)₁₂ at a twelfth of the liquid's concentration. One minimum so stands for the liquid's many arrangements. Bound waters may come off as it relaxes, which leaves more than 12 outer ones, and those further ones are subtracted at water's own chemical potential. The solute's conformation isn't searched again among the waters, so it may keep an inner hydrogen bond that they would really open. A free ligand, or an ion with only water's ligands, usually has the mean of two or three independent searches. Any CCSD(T) value with outer waters is ωB97M-V's, plus what CCSD(T) changes in the reaction without them, in which each proton is for this counted as H₃O⁺ less H₂O. There is none if a species has another form among the waters.", "free_energies": "All methods share the terms for nuclear motion: a rigid rotor with B3LYP-D4's unscaled harmonic vibrations, from differences of its forces, with Grimme's free-rotor entropy for modes under about 100 cm⁻¹. Small imaginary wavenumbers, which waters' nearly free turns often give, count as real. The terms include the spin's multiplicity and the symmetry number, which for a complex and its clusters is that of its donors on the nearest ideal polyhedron, halved if it's chiral and its ligand isn't. A linear complex has the whole molecule's, if that is larger. Other forms, conformers and orbital degeneracy aren't counted. Solutes are at 1 mol/L, and water is the pure liquid.", "energies": "Final energies are single points by PySCF, in the def2-TZVPD basis with density fitting, in SMD's continuum of water at 25 °C, with SMD18's radii for Br and I and at least 2 Å for each metal. Elements past Kr have def2's scalar-relativistic core potentials, and there is no other relativity, no spin–orbit coupling and no counterpoise correction. The second continuum is C-PCM, with 1.2 times the van der Waals radii (1.32 Å for H, and at least 2.4 Å for metals) and no surface tensions. The values in a vacuum are on the same structures. There most ions with two or more negative charges don't bind their last electrons, which only the basis holds in. CCSD(T) is a composite estimate of its basis limit in a vacuum, with ωB97M-V's solvation energy added: Hartree–Fock in quadruple zeta, MP2's correlation extrapolated from triple and quadruple zeta (both by PySCF), and Psi4's DLPNO-CCSD(T) less its local MP2 in triple zeta, with its normal cut-offs, but for a tight one on pairs and looser ones on triples. The bases are jun-cc-pV(n+d)Z for H, B to F and Al to Cl, cc-pwCVnZ for the d block, and aug-cc-pwCVnZ less its highest diffuse shell for the heavier p block, with core potentials from Cu on. The d block's outer cores and the heavier p block's d shells are correlated, and other cores are frozen. On 14 small reactions of ours, the local approximation was 0.014 eV (0.6% of their mean size) from canonical CCSD(T) on average, and at most 0.04 eV (3%), and bound every complex a little too weakly.", "water": "With outer waters, a water molecule's chemical potential is the step from (H₂O)₁₂ to (H₂O)₁₃, by the means of about 16 searches of each. Without them, it's that of one molecule in the continuum, at 55.34 mol/L.", "properties": "Charges, spins and Wiberg's bond orders are of ωB97M-V's orbitals in SMD, in intrinsic atomic orbitals that are built on the free atoms' Hartree–Fock orbitals. The frontier levels are that calculation's too, where the lowest empty one is often a diffuse state, and the dipole is about the centre of mass.", "tests": "Of 464 species that were searched again with twice the starts, 13 came out over 14 kJ/mol lower with outer waters, which is 2.5 powers of ten in a constant, and 13 as much higher. The largest fall was 25 kJ/mol. Of 925 searches of outer waters on ions that had several, 1 ended over 25 kJ/mol above their middle one, or the lower of two. Such a stray is left out, but wouldn't be noticed in a complex with a ligand, which nearly always has only one. In 189 reactions with no outer waters, ωB97M-V/def2-QZVPPD was 2.9 kJ/mol from the main method on average (4.2% of their free energies' mean size). In 189 reactions with no outer waters, ωB97M-V by Psi4 was 0.9 kJ/mol from the main method on average (1.3% of their free energies' mean size).", "runs": "The runs below include those on rival forms, whose warnings needn't apply to the forms that are used."}, "results": [{"model": "with 12 outer waters", "equation": "[Cd(C₂H₃O₂)(H₂O)₅]⁺ + C₂H₃O₂⁻ ⇌ [Cd(C₂H₃O₂)₂(H₂O)₃] + 2 H₂O", "known_error": "Against 553 binding constants that were measured, or follow from measured constants, ωB97M-V's values with 12 outer waters were 2.5 powers of ten off on average (50% of their mean size), with a mean error of +1.8. The other methods' average misses were: PBE0-D3(BJ) 3.3, r²SCAN-D4 2.9, CCSD(T) 2.5 (on 131). Between like-charged cases that differ only in the ion or the ligand, the 2741 changes were off by 67% of their measured mean size, and 92% of the 1754 of a power of ten or more had the right sign. Within one oxidation state, the 2708 changes were off by 67% of their measured mean size, and 92% of the 1736 of a power of ten or more had the right sign. The check of ωB97M-V, whose marks were 2 powers of ten, 50% and 85%, was missed. For the 270 with a ligand that we class, like this one, as binding by one donor, the mean error was +0.3, with a standard deviation of 1.9. For the 47 with this case's charges, the mean error was +0.0, with a standard deviation of 2.1. For the 25 with this ion, the mean error was +1.1, with a standard deviation of 2.6. For the 17 with this ligand, the mean error was +0.6, with a standard deviation of 1.3.", "scatter": "Independent searches of one solute's outer waters scatter by about 6 kJ/mol, which here is a standard deviation of about 1.5 in the value.", "log₁₀ K of binding": {"ωB97M-V": 3.8, "PBE0-D3(BJ)": 3.3, "r²SCAN-D4": 3.9}, "agreement": "The 3 methods agree in sign, and span 0.6, or 16% of ωB97M-V's value. They share the structures and the model of the water, whose errors aren't in that spread."}, {"model": "with no outer waters", "equation": "[Cd(C₂H₃O₂)(H₂O)₆]⁺ + C₂H₃O₂⁻ ⇌ [Cd(C₂H₃O₂)₂(H₂O)₃] + 3 H₂O", "known_error": "Against 553 binding constants that were measured, or follow from measured constants, ωB97M-V's values with no outer waters were 9.3 powers of ten off on average (185% of their mean size), with a mean error of +9.3. The other methods' average misses were: PBE0-D3(BJ) 10.0, r²SCAN-D4 10.1, LC-ωPBE-D3(BJ) 10.4, CCSD(T) 9.1 (on 188). Between like-charged cases that differ only in the ion or the ligand, the 2741 changes were off by 121% of their measured mean size, and 93% of the 1754 of a power of ten or more had the right sign. Within one oxidation state, the 2708 changes were off by 120% of their measured mean size, and 93% of the 1736 of a power of ten or more had the right sign. The check of ωB97M-V, whose marks were 2 powers of ten, 50% and 85%, was missed. For the 270 with a ligand that we class, like this one, as binding by one donor, the mean error was +6.9, with a standard deviation of 5.1. For the 47 with this case's charges, the mean error was +7.4, with a standard deviation of 4.2. For the 25 with this ion, the mean error was +6.9, with a standard deviation of 4.5. For the 17 with this ligand, the mean error was +5.8, with a standard deviation of 2.4.", "log₁₀ K of binding": {"ωB97M-V": 9.3, "PBE0-D3(BJ)": 9.9, "r²SCAN-D4": 9.2, "LC-ωPBE-D3(BJ)": 10.5, "CCSD(T)": 11.3}, "agreement": "The 5 methods agree in sign, and span 2.1, or 23% of ωB97M-V's value. They share the structures and the model of the water, whose errors aren't in that spread.", "in_another_continuum": {"ωB97M-V in C-PCM": 11.8}}], "free_energy's_parts_kJ_per_mol": {"ωB97M-V energy in a vacuum": -477.9, "ωB97M-V SMD solvation": 464.7, "B3LYP-D4 nuclear motion, with spin and symmetry": -40.0, "total with no outer waters": -53.3, "ωB97M-V change to the model with outer waters": 31.4, "total with 12 outer waters": -21.9}, "species": [{"species": "[Cd(C₂H₃O₂)(H₂O)₆]⁺", "spin": "singlet", "coordination_number": 7, "shape": "pentagonal bipyramidal", "opposite_each_other": ["H₂O and carboxyl O of C₂H₃O₂"], "bonds_to_the_centre": [{"donor": "carboxyl O of C₂H₃O₂", "B3LYP-D4_lengths_Å": [2.249], "ωB97M-V_bond_orders": [0.15]}, {"donor": "H₂O", "B3LYP-D4_lengths_Å": [2.331, 2.409, 2.419, 2.426, 2.539, 2.54], "ωB97M-V_bond_orders": [0.11, 0.08, 0.08, 0.08, 0.07, 0.07]}], "ωB97M-V_charges_e": {"Cd": 1.58, "C₂H₃O₂": -0.77, "H₂O, on average": 0.03}, "most_positive_proton": {"on": "O", "ωB97M-V_charge_e": 0.432, "B3LYP-D4_bond_length_Å": 0.972}, "ωB97M-V_levels_eV": {"highest filled": -10.295, "lowest empty": 0.337}, "ωB97M-V_dipole_D": 15.74, "ωB97M-V_SMD_solvation_energy_kJ_per_mol": -374.0, "CCSD_T1_diagnostic": 0.0124, "B3LYP-D4_zero_point_energy_kJ_per_mol": 512.4, "symmetry_number": 5, "searched": {"relaxations by the learned potential": 528, "constitutions ranked by DFT": 45, "forms that DFT began to relax": 14}, "other_forms": [{"form": "[Cd(C₂H₃O₂)(H₂O)₅]⁺", "spin": "singlet", "shape": "octahedral", "donors": {"carboxyl O of C₂H₃O₂": 1, "H₂O": 5}, "free_energy_above_it_with_no_outer_waters_kJ_per_mol": {"ωB97M-V": -12.8, "PBE0-D3(BJ)": -16.1, "r²SCAN-D4": -10.5, "LC-ωPBE-D3(BJ)": -18.8}}, {"form": "[Cd(C₂H₃O₂)(H₂O)₄]⁺", "spin": "singlet", "shape": "octahedral", "donors": {"carboxyl O of C₂H₃O₂": 2, "H₂O": 4}, "free_energy_above_it_with_no_outer_waters_kJ_per_mol": {"ωB97M-V": -18.1, "PBE0-D3(BJ)": -20.7, "r²SCAN-D4": -12.2, "LC-ωPBE-D3(BJ)": -27.4}}], "forms_compared_with_outer_waters": {"about": "Each is from its own search, and as DFT left it. Their free energies are by ωB97M-V and the learned potential's vibrations, and are unsure by about 10 kJ/mol. ", "forms": [{"form": "[Cd(C₂H₃O₂)(H₂O)₅]⁺", "spin": "singlet", "shape": "octahedral", "donors": {"carboxyl O of C₂H₃O₂": 1, "H₂O": 5}, "free_energy_kJ_per_mol": 0}, {"form": "[Cd(C₂H₃O₂)(H₂O)₄]⁺", "spin": "singlet", "shape": "octahedral", "donors": {"carboxyl O of C₂H₃O₂": 2, "H₂O": 4}, "free_energy_kJ_per_mol": 8}, {"form": "[Cd(C₂H₃O₂)(H₂O)₆]⁺", "spin": "singlet", "shape": "capped octahedral", "donors": {"carboxyl O of C₂H₃O₂": 1, "H₂O": 6}, "free_energy_kJ_per_mol": 25}]}, "its_clusters_with_outer_waters": [{"its_form_in_this_cluster": {"form": "[Cd(C₂H₃O₂)(H₂O)₅]⁺", "spin": "singlet", "shape": "octahedral", "donors": {"carboxyl O of C₂H₃O₂": 1, "H₂O": 5}}, "hydrogen_bonds_given_to_the_outer_waters": 9, "hydrogen_bonds_taken_from_them": 5, "ωB97M-V_charge_on_them_e": 0.3, "B3LYP-D4_bonds_to_the_centre_Å": {"carboxyl O of C₂H₃O₂": [2.317], "H₂O": [2.348, 2.348, 2.35, 2.351, 2.382]}, "ωB97M-V_chemical_potential_less_that_with_no_outer_waters_kJ_per_mol": -20.7}]}, {"species": "C₂H₃O₂⁻", "spin": "singlet", "ωB97M-V_most_negative_donor's_charge_e": -0.8, "ωB97M-V_levels_eV": {"highest filled": -9.431, "lowest empty": 1.207}, "ωB97M-V_dipole_D": 5.56, "ωB97M-V_SMD_solvation_energy_kJ_per_mol": -301.2, "CCSD_T1_diagnostic": 0.0168, "B3LYP-D4_zero_point_energy_kJ_per_mol": 126.5, "symmetry_number": 1, "searched": {"relaxations by the learned potential": 132, "constitutions ranked by DFT": 1, "forms that DFT began to relax": 1}, "its_clusters_with_outer_waters": [{"hydrogen_bonds_given_to_the_outer_waters": 0, "hydrogen_bonds_taken_from_them": 5, "ωB97M-V_charge_on_them_e": -0.38, "ωB97M-V_chemical_potential_less_that_with_no_outer_waters_kJ_per_mol": -10.3}, {"hydrogen_bonds_given_to_the_outer_waters": 0, "hydrogen_bonds_taken_from_them": 6, "ωB97M-V_charge_on_them_e": -0.39, "ωB97M-V_chemical_potential_less_that_with_no_outer_waters_kJ_per_mol": -15.6}, {"hydrogen_bonds_given_to_the_outer_waters": 0, "hydrogen_bonds_taken_from_them": 5, "ωB97M-V_charge_on_them_e": -0.39, "ωB97M-V_chemical_potential_less_that_with_no_outer_waters_kJ_per_mol": -14.6}]}, {"species": "[Cd(C₂H₃O₂)₂(H₂O)₃]", "spin": "singlet", "coordination_number": 6, "shape": "distorted octahedral", "opposite_each_other": ["H₂O and H₂O", "H₂O and carboxyl O of C₂H₃O₂", "carboxyl O of C₂H₃O₂ and carboxyl O of C₂H₃O₂"], "bonds_to_the_centre": [{"donor": "carboxyl O of C₂H₃O₂", "B3LYP-D4_lengths_Å": [2.25, 2.36, 2.364], "ωB97M-V_bond_orders": [0.15, 0.12, 0.12]}, {"donor": "H₂O", "B3LYP-D4_lengths_Å": [2.372, 2.377, 2.418], "ωB97M-V_bond_orders": [0.09, 0.09, 0.09]}], "ωB97M-V_charges_e": {"Cd": 1.55, "C₂H₃O₂, on average": -0.81, "H₂O, on average": 0.02}, "most_positive_proton": {"on": "O", "ωB97M-V_charge_e": 0.43, "B3LYP-D4_bond_length_Å": 0.971}, "ωB97M-V_levels_eV": {"highest filled": -10.089, "lowest empty": 0.573}, "ωB97M-V_dipole_D": 6.45, "ωB97M-V_SMD_solvation_energy_kJ_per_mol": -118.1, "CCSD_T1_diagnostic": 0.0143, "B3LYP-D4_zero_point_energy_kJ_per_mol": 454.1, "symmetry_number": 1, "searched": {"relaxations by the learned potential": 220, "constitutions ranked by DFT": 32, "forms that DFT began to relax": 9}, "other_forms": [{"form": "[Cd(C₂H₃O₂)₂(H₂O)₄]", "spin": "singlet", "shape": "octahedral", "donors": {"carboxyl O of C₂H₃O₂": 2, "H₂O": 4}, "free_energy_above_it_with_no_outer_waters_kJ_per_mol": {"ωB97M-V": 9.0, "PBE0-D3(BJ)": 8.4, "r²SCAN-D4": 5.7, "LC-ωPBE-D3(BJ)": 12.2}}, {"form": "[Cd(C₂H₃O₂)₂(H₂O)₂]", "spin": "singlet", "shape": "octahedral", "donors": {"carboxyl O of C₂H₃O₂": 4, "H₂O": 2}, "free_energy_above_it_with_no_outer_waters_kJ_per_mol": {"ωB97M-V": -4.0, "PBE0-D3(BJ)": -3.6, "r²SCAN-D4": -0.6, "LC-ωPBE-D3(BJ)": -7.2}}], "B3LYP-D4_harmonic_wavenumbers_cm⁻¹": "52i 10 21 29 36 37 52 56 66 92 104 110 116 119 129 178 183 218 235 252 275 336 360 398 459 466 478 488 496 616 620 668 687 688 852 949 960 1019 1019 1046 1046 1344 1348 1394 1398 1421 1423 1458 1476 1519 1526 1579 1579 1598 3042 3045 3126 3130 3162 3167 3444 3537 3752 3798 3804 3828", "B3LYP-D4_atoms_Å": "Cd 0.000 0.000 0.000; O -1.306 1.848 0.672; C -0.440 2.201 1.533; C -0.709 3.398 2.411; O 0.632 1.537 1.681; H -1.322 4.140 1.883; H 0.228 3.850 2.762; H -1.275 3.052 3.292; O 1.532 -1.609 -0.358; C 1.816 -1.987 -1.544; C 2.816 -3.112 -1.699; O 1.289 -1.491 -2.579; H 3.402 -3.263 -0.783; H 2.258 -4.038 -1.919; H 3.481 -2.915 -2.552; O -1.069 -1.395 1.593; O 1.103 1.203 -1.784; O -1.292 -0.921 -1.769; H -1.284 -2.268 1.226; H -1.923 -1.022 1.868; H 1.233 0.415 -2.356; H 0.479 1.771 -2.263; H -0.507 -1.170 -2.312; H -1.754 -0.235 -2.278", "forms_compared_with_outer_waters": {"about": "Each is from its own search, and as DFT left it. Their free energies are by ωB97M-V and the learned potential's vibrations, and are unsure by about 10 kJ/mol. ", "forms": [{"form": "[Cd(C₂H₃O₂)₂(H₂O)₃]", "spin": "singlet", "shape": "pentagonal bipyramidal", "donors": {"carboxyl O of C₂H₃O₂": 4, "H₂O": 3}, "free_energy_kJ_per_mol": 0}, {"form": "[Cd(C₂H₃O₂)₂(H₂O)₄]", "spin": "singlet", "shape": "octahedral", "donors": {"carboxyl O of C₂H₃O₂": 2, "H₂O": 4}, "free_energy_kJ_per_mol": 1}]}, "its_clusters_with_outer_waters": [{"its_form_in_this_cluster": {"form": "[Cd(C₂H₃O₂)₂(H₂O)₃]", "spin": "singlet", "shape": "pentagonal bipyramidal", "donors": {"carboxyl O of C₂H₃O₂": 4, "H₂O": 3}}, "hydrogen_bonds_given_to_the_outer_waters": 6, "hydrogen_bonds_taken_from_them": 7, "ωB97M-V_charge_on_them_e": 0.01, "B3LYP-D4_bonds_to_the_centre_Å": {"carboxyl O of C₂H₃O₂": [2.384, 2.441, 2.484, 2.519], "H₂O": [2.328, 2.341, 2.341]}, "ωB97M-V_chemical_potential_less_that_with_no_outer_waters_kJ_per_mol": -29.9}], "the_first_cluster's_B3LYP-D4_atoms_Å": "Cd 0.000 0.000 0.000; O -0.757 2.089 1.110; C 0.196 2.045 1.951; C 0.231 3.043 3.079; O 1.092 1.155 1.853; H 1.189 3.019 3.612; H -0.580 2.795 3.783; H 0.032 4.053 2.692; O 1.841 -1.513 0.047; C 1.436 -2.260 -0.895; C 2.183 -3.521 -1.235; O 0.375 -1.966 -1.529; H 3.204 -3.504 -0.833; H 1.639 -4.367 -0.783; H 2.198 -3.679 -2.322; O -1.110 -1.091 1.731; O 1.017 1.333 -1.635; O -2.059 0.077 -1.112; H -0.890 -2.050 1.813; H -2.092 -1.029 1.735; H 0.849 0.870 -2.494; H 0.491 2.167 -1.655; H -2.114 0.215 -2.088; H -2.634 0.748 -0.668; O 1.845 -0.429 3.972; H 1.579 0.196 3.256; H 1.069 -0.484 4.550; O 2.218 -2.746 2.468; H 2.091 -1.980 3.077; H 2.252 -2.324 1.579; O -0.988 -3.957 -2.808; H -0.445 -3.219 -2.442; H -1.792 -3.519 -3.157; O -1.975 -4.342 -0.209; H -1.547 -4.325 -1.096; H -1.272 -4.125 0.439; O -3.581 -2.187 -0.753; H -3.000 -2.945 -0.491; H -2.968 -1.422 -0.878; O -3.338 -2.501 -3.483; H -3.607 -2.449 -2.532; H -4.103 -2.856 -3.961; O -3.449 1.686 0.614; H -3.703 0.870 1.097; H -2.575 1.932 0.984; O 0.491 -0.297 -3.778; H 0.514 -1.015 -3.112; H -0.471 -0.158 -3.926; O -0.536 3.572 -1.211; H -1.386 3.552 -1.676; H -0.718 3.163 -0.335; O -2.269 -0.010 -3.829; H -2.811 0.598 -4.354; H -2.736 -0.882 -3.839; O -3.876 -0.880 1.649; H -3.985 -1.454 0.852; H -4.437 -1.261 2.342; O -0.272 -3.688 1.953; H -0.613 -4.167 2.723; H 0.661 -3.433 2.189"}], "run_times": ["a search by a learned potential (OrbMol-v2, with a cheap continuum), with single points by B3LYP-D4 in C-PCM water in PySCF, 3 runs (3 to 23 atoms): 18 to 566 s each on 8 vCPUs (AMD EPYC, Intel Xeon).", "relaxation of the likeliest forms by B3LYP-D4 in C-PCM water, in PySCF, 4 runs (20 to 26 atoms): 201 to 869 s each on 8 vCPUs (AMD EPYC, Intel Xeon).", "a search by a learned potential (OrbMol-v2, with a cheap continuum), with single points and forces by B3LYP-D4 in C-PCM water in PySCF, 2 runs (26 atoms): 642 to 666 s each on 8 vCPUs (AMD EPYC).", "relaxation of the likeliest forms by B3LYP-D4 in C-PCM water, in PySCF, 2 runs (3 to 7 atoms): 17 to 29 s each on 4 vCPUs (AMD EPYC).", "vibrations by B3LYP-D4 in C-PCM water, in PySCF, 2 runs (3 to 7 atoms): 5 to 31 s each on 4 vCPUs (AMD EPYC).", "def2-TZVPD single points in PySCF, in four functionals in SMD water, and in ωB97M-V also in C-PCM and a vacuum, 13 runs (3 to 26 atoms): 11 to 1,170 s each on 4 vCPUs (AMD EPYC, Intel Xeon).", "vibrations by B3LYP-D4 in C-PCM water, in PySCF, 7 runs (20 to 27 atoms): 355 to 1,136 s each on 16 vCPUs (AMD EPYC, Intel Xeon).", "a search for forms with more bound waters by a learned potential (OrbMol-v2, with a cheap continuum), with single points by B3LYP-D4 in C-PCM water in PySCF, 2 runs (26 to 30 atoms): 116 to 141 s each on 8 vCPUs (AMD EPYC).", "a search of outer waters by a learned potential (OrbMol-v2, with a cheap continuum), 10 runs (43 to 66 atoms): 577 to 1,599 s each on 32 vCPUs (AMD EPYC, Intel Xeon).", "relaxation with outer waters by B3LYP-D4 in C-PCM water, in PySCF, 8 runs (43 to 62 atoms): 378 to 1,482 s each on 16 vCPUs (AMD EPYC, Intel Xeon).", "def2-TZVPD single points in PySCF, in three functionals in SMD water, 7 runs (56 to 66 atoms): 811 to 1,383 s each on 32 vCPUs (AMD EPYC, Intel Xeon).", "vibrations with outer waters by B3LYP-D4 in C-PCM water, in PySCF, 9 runs (43 to 62 atoms): 1,061 to 3,855 s each on 32 vCPUs (AMD EPYC, Intel Xeon).", "def2-TZVPD single points in PySCF, in three functionals in SMD water, 3 runs (43 atoms): 897 to 1,159 s each on 8 vCPUs (AMD EPYC).", "a search by a learned potential (OrbMol-v2, with a cheap continuum), with single points and forces by B3LYP-D4 in C-PCM water in PySCF (30 atoms): 755 s on 16 vCPUs (AMD EPYC).", "relaxation of the likeliest forms by B3LYP-D4 in C-PCM water, in PySCF (30 atoms): 696 s on 16 vCPUs (AMD EPYC).", "def2-TZVPD single points in PySCF, in four functionals in SMD water, and in ωB97M-V also in C-PCM and a vacuum (27 atoms): 781 s on 8 vCPUs (Intel Xeon).", "relaxation with outer waters by B3LYP-D4 in C-PCM water, in PySCF, 2 runs (63 to 66 atoms): 1,080 to 1,457 s each on 32 vCPUs (AMD EPYC)."]}